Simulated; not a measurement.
{"formula": "Hf3Zr3In2", "space_group": "Pmmm", "property": "orbital make-up of the electronic states", "method": {"name": "r²SCAN, with Löwdin's projections of the states", "program": "our DFT code", "known_error": "In our tests on 61 crystals, our DFT code and VASP agreed within 0.05 eV on a centre and 1 point on a share nine times in ten, but another choice of orbitals often changes a share by 10 to 60% of itself, and typically moves a centre by 0.1 eV, or by 0.3 for an early metal's d and 0.7 for a metal's p."}, "notes": ["Our DFT code projects the states on free atoms' orbitals, made orthogonal by Löwdin's method, and our own script averages over energy, so counts and shares are approximate.", "A shell's centre is the mean energy of the middle 80% of its filled states, over all its element's atoms, and its marks are the means around their 10% and 90% points. Its count includes its share of the bonds, so a formally empty shell has one too.", "Energies are from the Fermi level, and states are counted down to −17 eV. A shell may have gaps between its marks, so its centre is a mean and needn't be a level. Weight in a distant band can pull a mark far out, and the centre too.", "Densities of states are of both spins, and are converged to about 5%, except beside narrow peaks and in dips. Those at the Fermi level are averaged over about 0.1 eV, so beside a steep edge they take in its tail.", "The rest of the states lies in shells that aren't named, such as most elements' outer s, or in no orbital, as between the atoms. Most metals' empty p shells aren't projected on, so their neighbours' counts and shares take in part of that weight.", "These states are calculated without spin–orbit coupling, which would split Hf 5d and In 5p."], "values": {"filled_shells": {"Hf 5d": {"electrons_per_atom": 3.0, "centre_eV": -1.52, "lower_mark_eV": -4.1, "upper_mark_eV": -0.3}, "Zr 4d": {"electrons_per_atom": 3.1, "centre_eV": -1.47, "lower_mark_eV": -3.8, "upper_mark_eV": -0.3}, "In 5s": {"electrons_per_atom": 1.1, "centre_eV": -6.41, "lower_mark_eV": -7.5, "upper_mark_eV": -4.3}, "In 5p": {"electrons_per_atom": 2.5, "centre_eV": -2.53, "lower_mark_eV": -4.5, "upper_mark_eV": -1.1}}, "states_at_the_fermi_level_per_eV_per_atom": 0.72, "mean_states_per_eV_per_atom_in_ranges_from_the_fermi_level": {"−1.5 to 0 eV": 0.89, "−0.3 to 0 eV": 0.91, "0 to 0.3 eV": 0.57, "0 to 1.5 eV": 0.85}, "shares_at_the_fermi_level_percent": {"Zr 4d": 43, "Hf 5d": 40, "In 5p": 7, "In 5s": 1, "the rest": 10}, "states_at_the_fermi_level_per_eV_per_atom_of_its_element": {"Hf 5d": 0.78, "Zr 4d": 0.82, "In 5s": 0.015, "In 5p": 0.2}}, "structure": {"cell": {"a": 4.442, "b": 4.45, "c": 8.862}, "sites": [["Hf", "1a", 0, 0, 0], ["Hf", "2s", 0.5, 0, 0.2481], ["Zr", "1c", 0, 0, 0.5], ["Zr", "1f", 0.5, 0.5, 0], ["Zr", "1h", 0.5, 0.5, 0.5], ["In", "2r", 0, 0.5, 0.2492]], "relaxed_in": "r²SCAN", "starting_structure": "a calculated one from the Alexandria database"}, "ground_state": {"method": "r²SCAN", "program": "our DFT code", "energy_above_hull_meV_per_atom": 6, "magnetic_order": "none"}, "notes_on_the_results": {"notes": ["Within 1.5 eV of the Fermi level the density of states, per eV and atom and averaged over about 0.1 eV, is highest (1.60) at +0.75 eV. It stays above half of that from +0.33 to +0.97 eV. Within 1.5 eV of the Fermi level it is lowest (0.13) at the upper end of that range."]}, "run_times": {"this_property": ["Our DFT code, r²SCAN single point with density of states (8 atoms, 256 k-points, 1,800-point k-mesh for the density of states): 32 s on 16 vCPUs (AMD EPYC)."]}}